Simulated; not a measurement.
{"formula": "Ca2GaSbO6", "space_group": "P2_1/c", "property": "refractive index and optical absorption", "method": {"name": "r²SCAN by independent particles, moved to HSE06's gap, without excitons, local fields, phonons or spin–orbit coupling", "program": "dft", "known_error": "In our tests on 54 crystals with direct gaps over 1.2 eV, it missed the refractive index measured below the gap by 3% on average, while Abbe numbers were about a quarter too high, and absorption near the edge was often only half the measured."}, "notes": ["If p, d or f levels of Sb form a band edge, spin–orbit coupling mixes them, which can brighten a weak or forbidden transition, though not one that parity forbids, and can shrink the spread between polarisations.", "The remaining notes are on the crystal's structure and ground state.", "The gap in r²SCAN is typically 20 to 30% too narrow, by our tests."], "values": {"refractive_index_at_long_wavelengths": 1.92, "electronic_permittivity": 3.68, "refractive_index_at_589_nm": 1.95, "refractive_index_at_589_nm_by_polarisation": {"at 24° from c": 1.95, "along b": 1.95, "at 11° from a": 1.96}, "birefringence_at_long_wavelengths": 0.011, "birefringence_at_589_nm": 0.012, "abbe_number": 39, "onset_of_direct_absorption_at_1_per_μm_eV": 4.63, "onset_above_band_gap_eV": 0.35, "onset_of_direct_absorption_at_10_per_μm_eV": 5.02, "direct_absorption_at_589_nm_per_μm": 0, "efficiency_of_an_ideal_solar_cell_0.5_μm_thick_by_direct_absorption_percent": 0.0}, "structure": {"cell": {"a": 5.403, "b": 5.51, "c": 9.382, "beta": 124.98}, "sites": [["Ca", "4e", 0.2378, 0.0476, 0.7492], ["Ga", "2a", 0, 0, 0], ["Sb", "2d", 0.5, 0, 0.5], ["O", "4e", 0.1601, 0.2058, 0.4551], ["O", "4e", 0.2505, 0.7072, 0.454], ["O", "4e", 0.3372, 0.0256, 0.25]], "relaxed_in": "r²SCAN", "starting_structure": "a calculated one from the Alexandria database"}, "ground_state": {"method": "r²SCAN", "program": "dft", "energy_above_hull_meV_per_atom": 0, "magnetic_order": "none"}, "notes_on_the_results": {"notes": ["Every transition is moved up by 0.99 eV, which makes the least direct gap 4.39 eV, as in HSE06. The band gap in HSE06 is 4.28 eV, and without phonons nothing is absorbed between the two.", "The transition across r²SCAN's least direct gap, at Γ, is forbidden or nearly so: its Kane energy 2|p|²/m is under 0.01 eV. The first transition at that point whose mean Kane energy is 1 eV or more lies 0.23 eV higher.", "Some polarisation reaches 1 per μm at 4.61 eV, and at 4.71 eV all of them do, a spread of 0.10 eV. The first polarisation lies nearly perpendicular to the ab plane and the last at 3° from a, 89° apart.", "Up to 11 eV, the mean ε₂, smoothed, has peaks of 1.9 at 6.9 eV and 5.9 at 9.9 eV.", "The onsets share the error of HSE06's gap. In our tests on crystals other than halides to which it gave 4 to 6 eV, HSE06 missed 14 measured band gaps by 0.4 eV on average, nearly always too narrow, and 28 edges of absorption by as much, either way."]}, "run_times": {"this_property": ["HSE06 single point with band energies (20 atoms, 24 k-points, bands at 5 k-points): 22 s on 16 vCPUs (AMD EPYC).", "r²SCAN single point with independent-particle optics, 2 runs (20 atoms, 72 k-points): 22 s (1 k-point for the optics, 50 empty bands) and 7.0 min (73 empty bands) on 4 vCPUs (AMD EPYC).", "Together these used 35 vCPU-minutes."]}}